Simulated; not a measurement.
{"formula": "ScCu4In", "space_group": "F-43m", "property": "vacancy", "of": {"defect": "In vacancy", "ends_as": "Cu on In's site beside a vacancy of Cu", "charge": 0}, "method": {"name": "r²SCAN supercell, relaxed in a fixed cell", "program": "dft", "known_error": "In 25 pure metals the vacancy's energy was 0.3 eV from the measured one on average and up to 1.1 eV off; no alloy or metallic compound was checked, and of magnetic compounds only two oxides, whose O vacancies were 0.3 and 0.9 eV too high."}, "notes": ["It is in a supercell of 48 atoms that repeats every 9.9 Å.", "In the compound the chemical potential of In is at most its element's, and wherever it is lower, the vacancy costs less by as much."], "structure": {"cell": {"a": 7.014}, "sites": [["Sc", "4a", 0, 0, 0], ["Cu", "16e", 0.6252, 0.6252, 0.6252], ["In", "4c", 0.25, 0.25, 0.25]], "relaxed_in": "r²SCAN", "starting_structure": "a calculated one from the Materials Project"}, "values": {"formation_energy_with_its_atom_put_in_its_element_eV": 2.26, "the_same_with_no_atom_moved_eV": 3.09, "element_as": "tetragonal In (space group I4/mmm)", "change_of_net_moment_muB": 0.0}, "ground_state": {"method": "r²SCAN", "program": "dft", "energy_above_hull_meV_per_atom": 0, "magnetic_order": "none"}, "notes_on_the_results": {"notes": ["Relaxing moves the nearest atoms: 12 Cu by 0.02 to 2.83 Å inwards; 4 Sc by 0.20 Å inwards on average. One Cu atom moves into the empty site and leaves its own, so the defect is an antisite beside a vacancy of Cu. The distances that shorten by 0.4 Å or more, to under 3.6 Å, are 1 Cu–Sc from 5.75 to 2.81 Å, 1 Cu–Sc from 4.56 to 2.82 Å, 2 Cu–Cu from 5.55 to 2.82 Å, 2 Cu–Cu from 4.96 to 2.85 Å and 4 Cu–Cu from 4.30 to 2.87 Å.", "A learned potential (PET-OMat) gave DFT its first guess. It also pushed the atoms around this vacancy to look for other minima, and the lowest that it reached in that way led DFT to the form that counts. Such a search can miss a still lower one. Also relaxed: the same site from its first guess, 0.30 eV higher (its largest move is Sc's 0.34 Å). That comparison is only on the relaxation's coarser k-points."]}, "run_times": {"this_property": ["The learned potential PET-OMat, relaxations of a supercell with a vacancy (47 atoms, 1 defect position): 27 s on 16 vCPUs (Intel Xeon).", "r²SCAN relaxation in a fixed cell, 4 runs (3×3×3 k-mesh): from 18 s to 1.9 min (both of those: 47 atoms, 4 steps) on 16 vCPUs (Intel Xeon), summing to 3.6 min.", "r²SCAN single point, 7 runs (47 atoms): from 26 s (3×3×3 k-mesh, spin-polarised) to 3.9 min (6×6×6 k-mesh) on 16 vCPUs (Intel Xeon), summing to 9.4 min.", "r²SCAN single point, 3 runs: from 8 s (6 atoms, 6×6×6 k-mesh) to 57 s (47 atoms, 3×3×3 k-mesh) on 4 vCPUs (Intel Xeon), summing to 83 s.", "Together these used 3.7 vCPU-hours.", "Its runs, timed or not, include those on the perfect crystal, but not any shared ones behind its element's energy."]}}